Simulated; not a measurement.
{"formula": "MnPt3Sb8", "space_group": "R-3", "property": "magnetic moments under pressure", "method": {"name": "r²SCAN, from cells of slightly less and more volume with the shape and atoms relaxed, at 0 K", "program": "dft", "known_error": "In our tests of r²SCAN on three strongly magnetic metals, the net moment's fall with pressure was within 12% of the measured one in two of them, but three times too small in YFe₂, and in 29 crystals whose d ln m/d ln V was 1 or more, another meta-GGA found no magnetic order in half, and typically differed by a factor of two in the rest."}, "notes": ["The values leave out spin–orbit coupling.", "The remaining notes are on the crystal's structure and ground state.", "r²SCAN can give a metal moments that are too large, or that the real one lacks, and can choose the wrong order."], "values": {"log_moment_slope_with_log_volume": 1.27, "hydrostatic_bulk_modulus_GPa": 96.5}, "structure": {"cell": {"a": 9.255, "c": 11.264}, "sites": [["Mn", "3a", 0, 0, 0], ["Pt", "9e", 0.5, 0, 0], ["Sb", "6c", 0, 0, 0.3747], ["Sb", "18f", -0.0004, 0.2522, 0.1248]], "relaxed_in": "r²SCAN", "starting_structure": "a calculated one, made by putting other elements into a structure from the Materials Project or the Crystallography Open Database and relaxing it with the learned potential PET-OMat"}, "ground_state": {"method": "r²SCAN", "program": "dft", "energy_above_hull_meV_per_atom": 31, "magnetic_order": "antiferromagnetic"}, "notes_on_the_results": {"notes": ["With 2% less and more volume (steps of 0.02 in ln V), and the shape and atoms relaxed, in the same magnetic order, the pressure changes by +2.03 and −1.83 GPa, which is a bulk modulus of 96.5 GPa. Each 1% of volume changes a by 0.34% and c by 0.33%.", "The integral of the spin density's size, which is 0.37 μB per atom, changes by −2.54% when squeezed and by +2.54% when stretched, so d ln m/d ln V is 1.27."]}, "run_times": {"this_property": ["r²SCAN relaxation in a fixed cell, 7 runs (24 atoms, 162 k-points, spin-polarised): from 28 s (1 step) to 2.0 min (3 steps) on 16 vCPUs, summing to 7.5 min."]}}